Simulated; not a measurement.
{"formula": "Na3Tl3MnCl8", "space_group": "R-3m", "property": "band gap", "method": {"name": "HSE06, without phonons or spin–orbit coupling, but for the values that name the coupling", "program": "dft", "known_error": "In our tests on 44 magnetic insulators of 3d metals, HSE06 missed the measured gap, mostly an edge of absorption, by 0.7 eV on average, and was usually too wide."}, "notes": ["Whether the gap is direct is judged in the zone of the magnetic cell, which is twice as large as the crystal's primitive cell and folds its bands.", "Excitations within a partly filled d shell can absorb light far below this gap.", "That is with the moments along c, and is only an estimate, since a magnet's band edges may be other states in the two methods.", "The remaining notes are on the crystal's structure and ground state.", "r²SCAN+U+rVV10 can choose the wrong magnetic order, or give one to a crystal that really has none."], "caution": "The crystal's structure or ground state is in some doubt; see the notes after the results.", "values": {"band_gap_eV": 3.8, "gap_type": "indirect", "least_direct_gap_eV": 4.0, "band_gap_with_spin_orbit_eV": 3.63, "sizes_of_the_largest_moments_within_atomic_spheres_μB": {"Mn": 4.53}}, "structure": {"cell": {"a": 7.989, "c": 22.167}, "sites": [["Na", "9d", 0.5, 0, 0.5], ["Tl", "9e", 0.5, 0, 0], ["Mn", "3b", 0, 0, 0.5], ["Cl", "6c", 0, 0, 0.2359], ["Cl", "18h", 0.1539, 0.8461, 0.5651]], "relaxed_in": "r²SCAN+U+rVV10 (U = 1.7 eV on Mn)", "starting_structure": "a calculated one from the Alexandria database"}, "ground_state": {"method": "r²SCAN+U+rVV10", "program": "dft", "energy_above_hull_meV_per_atom": 39, "band_gap_eV": 3.23, "band_gap_with_spin_orbit_eV": 3.06, "magnetic_order": "antiferromagnetic", "kind_of_order_is_decided_in_this_method": false}, "notes_on_the_results": {"notes": ["The gap with spin–orbit coupling is HSE06's, less the 0.17 eV that the coupling takes from the gap in r²SCAN+U+rVV10 on this structure.", "The remaining notes are on the crystal's structure and ground state.", "The magnetic order is undecided, since the lowest states are too close to rank with confidence. The spins lie 8.0 Å or more apart and hardly couple, so they would be paramagnetic at all but the lowest temperatures.", "The ground state's band edges weren't searched for again with spin–orbit coupling, so its gap with that may be too wide."]}, "run_times": {"this_property": ["HSE06 single point with band energies (30 atoms, 8 k-points, bands at 4 k-points, spin-polarised): 80 s on 32 vCPUs (Intel Xeon)."]}}